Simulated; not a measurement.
{"formula": "ZrFe5", "space_group": "P6/mmm", "property": "electric field gradients and quadrupole couplings", "method": {"name": "r²SCAN", "program": "dft", "known_error": "In our tests on 74 crystals, none a known magnet or with a U, 83 quadrupole couplings lay typically 10% from the measured ones, but small ones can be far off, and in four salts with nearly degenerate d orbitals Fe's Mössbauer splittings were mostly 1.6 to 3 times too large."}, "notes": ["The gradients are for atoms at rest. Vzz is the tensor's principal value of largest size. A coupling is the size of eQVzz/h, for the isotope's tabulated quadrupole moment Q (Stone, IAEA, INDC(NDS)-0833, 2021). A site's number counts its element's sites in the structure's order.", "The gradients are those of the magnetic state, whose order, uneven filling of the orbitals or slight distortion can give a site a gradient or an asymmetry that the structure's symmetry forbids. Where it makes a site's atoms differ, the largest is given. An NQR line leaves out the hyperfine field of that order, which would split it.", "The remaining notes are on the crystal's structure and ground state.", "r²SCAN puts the magnetic metals Cr, Fe and Co too low in energy beside many of their compounds, so one that has been made can seem unstable, most of all where that element is among its competing phases.", "r²SCAN can give a metal moments that are too large, or that the real one lacks, and can choose the wrong order."], "caution": "Some of these results are doubtful; see the notes after them.", "structure": {"cell": {"a": 4.912, "c": 3.983}, "sites": [["Zr", "1a", 0, 0, 0], ["Fe", "2c", "1/3", "2/3", 0], ["Fe", "3g", 0.5, 0, 0.5]], "relaxed_in": "r²SCAN", "starting_structure": "a calculated one from the Alexandria database"}, "values": {"sites": {"Zr": {"Vzz_1e21_V_per_m2": 9.98, "asymmetry": 0.0, "Vzz_axis": "along c", "isotope": "91Zr", "quadrupole_coupling_size_MHz": 42.5, "highest_NQR_line_MHz": 12.7}, "Fe1": {"Vzz_1e21_V_per_m2": -6.91, "asymmetry": 0.0}, "Fe2": {"Vzz_1e21_V_per_m2": 6.98, "asymmetry": 0.72}}}, "ground_state": {"method": "r²SCAN", "program": "dft", "energy_above_hull_meV_per_atom": 88, "magnetic_order": "ferrimagnetic"}, "notes_on_the_results": {"notes": ["At Fe1 and Fe2, a coarser mesh of k-points may change the gradient by up to a quarter, or by 0.04 × 10²¹ V/m² where it is small.", "The remaining notes are on the crystal's structure and ground state.", "The crystal lies 88 meV per atom above another structure of this formula, one built by analogy with a form of ZrNi₅, in space group F-43m."]}, "run_times": {"this_property": ["r²SCAN single point with electric field gradients (6 atoms, 6,069 k-points, spin-polarised): 54 s on 16 vCPUs (Intel Xeon).", "r²SCAN single point with electric field gradients (6 atoms, 2,704 k-points, spin-polarised): 79 s on 4 vCPUs (Intel Xeon).", "Together these used 20 vCPU-minutes."]}}